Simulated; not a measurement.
{"formula": "Ca2Ni3IrAs4", "space_group": "P-4m2", "property": "Bader charges", "method": {"name": "r²SCAN, with Bader's analysis of the density", "program": "our DFT code", "known_error": "In our tests on over 100 crystals, our DFT code's and VASP's mean charges of an element differed by 0.01 e in the median, and by about 0.3 e at most, in perchlorates, where our DFT code's match a calculation with all the electrons."}, "notes": ["Sites are numbered by element in the order of the structure's list, and are given only where an element's atoms differ by 0.05 e or more.", "A Bader charge is not an oxidation state: in a salt it's usually smaller, and in an alloy it also counts how the atoms share the space.", "Our own script averages the atoms' charges, and gives any maximum of the density on a bond between two like atoms of a non-metal or metalloid to those atoms.", "Electrons between the atoms, as in an electride, count as an atom's unless the density has a maximum there.", "The values leave out spin–orbit coupling.", "The remaining notes are on the crystal's structure and ground state.", "r²SCAN can give a metal moments that are too large, or that the real one lacks, and can choose the wrong order."], "caution": "The crystal's structure or ground state is in some doubt; see the notes after the results.", "structure": {"cell": {"a": 4.119, "c": 9.752}, "sites": [["Ca", "2g", 0, 0.5, 0.2551], ["Ni", "1a", 0, 0, 0], ["Ni", "2g", 0, 0.5, 0.62], ["Ir", "1b", 0.5, 0.5, 0], ["As", "1c", 0.5, 0.5, 0.5], ["As", "1d", 0, 0, 0.5], ["As", "2g", 0, 0.5, 0.8581]], "relaxed_in": "r²SCAN", "starting_structure": "a calculated one from the Alexandria database"}, "values": {"mean_charges_e": {"Ca": 1.41, "Ni": -0.09, "Ir": -0.73, "As": -0.46}, "charges_of_unlike_sites_e": {"Ni1": 0.12, "Ni2": -0.19, "As1": -0.42, "As2": -0.42, "As3": -0.49}, "mean_basin_volumes_Å3": {"Ca": 12.9, "Ni": 13.5, "Ir": 21.6, "As": 19.4}}, "ground_state": {"method": "r²SCAN", "program": "our DFT code", "energy_above_hull_meV_per_atom": 35, "magnetic_order": "ferromagnetic", "kind_of_order_is_decided_in_this_method": false}, "notes_on_the_results": {"notes": ["The remaining notes are on the crystal's structure and ground state.", "The magnetic order is undecided, since the lowest states are too close to rank with confidence."]}, "run_times": {"this_property": ["Our DFT code, r²SCAN single point with Bader charges (10 atoms, 576 k-points, spin-polarised): 52 s on 16 vCPUs (AMD EPYC)."]}}